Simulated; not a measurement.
{"formula": "ZrCu4Al2", "space_group": "P2_1/m", "property": "optical response and colour of a metal", "method": {"name": "r²SCAN", "program": "dft", "known_error": "In our tests on 21 metals, its reflectance near 633 nm missed the measured one by 4 percentage points in the median, but by 19 to 28 in copper, TiN and AuAl₂, and in an earlier test by 38 in VN."}, "notes": ["The spectrum is that of independent particles, without local fields or spin–orbit coupling. The free electrons' damping isn't calculated, but taken as 0.1 eV. The transitions between bands are smeared by 0.1 eV, and their lifetimes, which would smooth peaks and dips, are left out.", "A reflectance is a flat surface's at normal incidence, and the colour is that of its mirror reflection in daylight. They and ε are means over polarisations. The film is free-standing and has that mean ε, and the sunlight is AM1.5G. The sphere is far smaller than the wavelength, and a value for a range is a mean over photon energy.", "r²SCAN puts the filled d bands of Cu too high, so any transitions from them begin too low, in a true metal by some tenths of an eV.", "The lowest plasmon is taken as the first energy at which ε₁ rises through zero with an ε₂ under 2, or under 5 if that zero is sharp. The strongest peak of energy loss can lie far higher. Over 8 eV ε₁ often grazes zero, so the plasmon can be many eV wide, and another zero could have counted. Its energy hasn't been tested against measurement."], "values": {"unscreened_plasma_energy_of_free_electrons_eV": 3.45, "least_unscreened_plasma_energy_over_polarisations_eV": 2.7, "polarisation_of_plasmon_and_onset": "in the direction in which the crystal conducts best", "lowest_plasmon_eV": 15.33, "interband_onset_eV": null, "reflectance_percent": {"450 nm": 50, "550 nm": 53, "633 nm": 55, "650 nm": 55}, "permittivity_at_633_nm": {"ε1": -1.5, "ε2": 19}, "interband_ε2": {"0.5 eV": 87, "0.75 eV": 57, "1 eV": 38, "1.25 eV": 29, "1.5 eV": 26, "2 eV": 19, "3 eV": 15, "5 eV": 8.8}, "plasmonic_quality_−ε1/ε2_at_633_nm": 0.08, "colour_CIELAB": {"L*": 78, "a*": 1, "b*": 3, "C*": 3}, "sunlight_absorbed_by_an_opaque_piece_percent": 41, "daylight_through_a_10_nm_film_percent": 25, "width_of_hyperbolic_range_eV": 0.0, "absorption_of_a_small_sphere_in_water_um2_per_um3": {"400 to 700 nm": 15, "700 to 1350 nm": 5.3}, "mean_interband_ε2_from_800_to_2500_nm": 44}, "structure": {"cell": {"a": 5.55, "b": 4.119, "c": 8.81, "beta": 102.28}, "sites": [["Zr", "2e", 0.1061, 0.25, 0.2681], ["Cu", "2e", 0.0835, 0.25, 0.5858], ["Cu", "2e", 0.5206, 0.25, 0.7028], ["Cu", "2e", 0.5456, 0.25, 0.1551], ["Cu", "2e", 0.8047, 0.25, 0.9536], ["Al", "2e", 0.2321, 0.25, 0.8993], ["Al", "2e", 0.6445, 0.25, 0.4514]], "relaxed_in": "r²SCAN", "starting_structure": "a calculated one from the Alexandria database"}, "ground_state": {"method": "r²SCAN", "program": "dft", "energy_above_hull_meV_per_atom": 64, "magnetic_order": "none"}, "notes_on_the_results": {"notes": ["The free electrons' plasma energy is 3.45 eV (4.0 along b, 3.5 at 22° from a and 2.7 at 34° from c). The plasmon is given for light polarised in the direction in which the crystal conducts best. That polarisation's ε₁ first rises through zero at 1.50 eV, but with an ε₂ of 16 that is too damped to count as a plasmon. The lowest zero that is sharp, or has little loss, is the plasmon at 15.33 eV.", "For light polarised in the direction in which the crystal conducts best, the ε₂ of the transitions between bands is already over 1 at 0.3 eV, the lowest energy that is looked at, so no onset is given. A clear window, in which it stays under 1 just above the plasmon, is looked for only where the plasmon lies under 5 eV.", "At 633 nm, by axis, ε is −6.6 + 20i at 6° from a, −3.2 + 19i nearly perpendicular to the ab plane and 5.4 + 18i along b. Depending on the polarisation, the reflectance runs from 48 to 61%, a contrast of 12 points by the unrounded values.", "The absorption of a small sphere of it in water has no strong, clear peak between 0.5 and 5 eV, but rises to 59 μm² per μm³ by 5 eV. The sphere's plasmon needs ε₁ near −3.5 and a small ε₂.", "From 1.50 eV to 3.91 eV, ε₁ is negative for one polarisation and positive for another, and that is the widest of several such stretches. But to count as hyperbolic it has to be larger in size than ε₂ in both, and no such range is 0.05 eV wide. Within that stretch it comes nearest at 1.96 eV, where ε is −6.6 + 20i at 6° from a and 5.4 + 18i along b."]}, "run_times": {"this_property": ["r²SCAN single point with independent-particle optics (14 atoms, 288 k-points, 167 bands, k·p interpolation between the k-points): 2.2 min on 16 vCPUs (Intel Xeon)."]}}